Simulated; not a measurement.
{"property": "core-level binding energies and their shifts (XPS)", "surface": "hydroxylated bixbyite In₂O₃(111), with 3.4 bridging OH per nm²", "species": "What this step leaves on the surface.", "step": "First ligand exchange, on hydroxylated bixbyite In₂O₃(111), with 3.4 bridging OH per nm²: HfCl₄ binds at O–H and loses Cl as HCl", "equation": "O–H* + HfCl₄ → O–HfCl₃* + HCl", "notation": "A star marks what is bound to the surface.", "molecules": ["HfCl₄, hafnium tetrachloride", "HCl, hydrogen chloride"], "structure_from": "r²SCAN+rVV10 in our DFT code relaxed it, after a search with a learned potential. In that functional the step's energy is -1.21 eV, where a negative one is downhill. That doesn't show that the step occurs, and the product may have lower forms.", "series": ["Core levels after a step on several surfaces: HfCl₄ binds at X–H and loses Cl as HCl, changing the surface", "Core levels after a step on hydroxylated bixbyite In₂O₃(111), with 3.4 bridging OH per nm²: MCl₄ binds at O–H and loses Cl as HCl, changing the central atom M", "Core levels after a step on hydroxylated bixbyite In₂O₃(111), with 3.4 bridging OH per nm²: HfL₄ binds at O–H and loses L as HL, changing the ligand L"], "slab": "The slab was cut from the bulk crystal, with 3 trilayers, of which the lowest is held. Water was split on it, at places that were sought with the learned potential PET-MAD and ranked in r²SCAN+rVV10. Its back has the same ending, which is held too. Here its cell has 78 O, 48 In, 11 H, Hf and 3 Cl in all, on 1.78 nm², which makes 0.56 of the added species per nm².", "definition": "A binding energy is the energy that takes one electron out of that atom's core shell, with the other electrons relaxed and the nuclei held, as in the main line of an X-ray photoelectron spectrum (XPS). It counts from the clean face's vacuum level, with the substrate's own lines held where they are on the clean face, as spectra are aligned in practice. A measured spectrum counts from the sample's Fermi level, and so lies several eV lower, so it's the distances between the lines here, the substrate's included, that compare with one. A shift is this line less the other, so that a positive one is a higher binding energy. Its initial-state part is the change in the depth of the shell's Kohn–Sham level without a hole, and its final-state part is the rest, which is negative where the hole is better screened. Satellites, multiplets and vibrations are left out.", "method": "Plane-wave PAW DFT in VASP 6.6.1, in r²SCAN, HSE06 and PBEsol, all on that one structure, with a cutoff of 450 eV, real-space projectors, Gaussian smearing of 0.05 eV, the Γ point, and the Coulomb kernel cut off across the vacuum. The PAW files are O, In_d, H, Hf_sv_GW and Cl_GW. Each energy is the difference of two self-consistent total energies, with and without the hole (ΔSCF). The hole is spherical and has no spin, and the rest of the core is frozen. The runs have no spin. The electron leaves the slab. Our own classical correction turns the thin slab, with a hole in every cell, into a thick solid with one hole. It treats the hole as a charge in a layered dielectric (after Komsa and Pasquarello, Phys. Rev. Lett. 110, 095505, 2013), whose permittivity is the slab's own answer to a field in r²SCAN. With a hole the bands' fillings are held, with few or no empty bands, so VASP's warnings of too few bands and of their order are expected. The energy is minimised until a step gains under 3 meV, or for at most 16 steps (twice, if those still gain over 30), in PBEsol from the ground state's orbitals, and then in each other functional from the last one's. That aims at the state which grows out of the ground state, though where the hole pulls an empty level down, electrons can drift into it. Charges are Bader's, from critic2, and count the hole's own. They're only a rough guide to a shift, since a hole makes its atom's basin swell, and the border between two atoms of one element moves easily. So a species' gain of Bader electrons overstates what the hole draws from the slab, most of all where its atom is bonded to the surface. A bond here is a distance within about 0.4 Å of the sum of two covalent radii.", "scale": "The calculation gives only differences, so each functional is made to match one measured line of each element, which no shift depends on: Hf 4f7/2 at 14.2 eV from the Fermi level in hafnium (as given by the X-Ray Data Booklet), with HSE06 made to match r²SCAN on HfCl4 gas instead; Cl 2p3/2 at 207.39 eV in HCl gas (as given by Beach, 1985); O 1s at 539.9 eV in H2O gas (as given by Ozaki et al., 2016); In 3d5/2 at 443.9 eV from the Fermi level in indium (as given by the X-Ray Data Booklet), with HSE06 made to match r²SCAN on InMe3 gas instead. ", "known_errors": "Our lab check was on OH, water and small molecules on oxides, half of them on TiO₂. r²SCAN missed 14 measured shifts between two lines of one element in one sample by 0.30 eV on average, or 11% of their mean size (HSE06 by 0.31 eV and PBEsol by 0.29 eV), and by 1.1 at most, and had the right sign in 14 of the 14 of 0.2 eV or more. It missed 4 distances between lines of unlike elements by 0.34 eV on average, or 0.16% (HSE06 by 0.26 eV and PBEsol by 0.53 eV), and by 0.5 at most. That met our own marks. It had no case like this one, with such a species on this sort of substrate, so these values' errors may be larger. A transition metal's own line in a compound is less sure: r²SCAN missed 6 measured shifts of Ti, Cr, Fe and Co between gases by 0.45 eV on average, or 18% (HSE06 by 0.30 eV). The scale of Hf and In is set in a metallic crystal, and carries over to other materials less well. On such scales r²SCAN's binding energies of gases were off from measurements by -0.1 to +0.1 eV for Sn, -1.2 to -0.3 eV for Ti, -1.1 to -0.3 eV for Cr, +0.3 to +0.4 eV for Fe and +0.2 to +0.9 eV for Co (at most 0.3%), and no other element was tested. A distance between such a line and another element's has that error too, and shifts between like compounds should be surer. On the molecules by which we chose the PAW files, r²SCAN's shifts differed on average from those of all-electron PySCF, whose whole core relaxes, by 0.04 eV for Hf (2%; 3 molecules; 0.25 eV in the final-state part alone), 0.09 eV for Cl (3%; 7 molecules; 0.03 eV in the final-state part alone), 0.03 eV for O (2%; 8 molecules; 0.05 eV in the final-state part alone) and 0.04 eV for In (2%; 3 molecules; 0.08 eV in the final-state part alone). In tests on a few insulators and semiconductors, a line moved by 0.03 eV on average and 0.16 at most with the holes twice as far apart, at the same coverage (21 holes, in PBEsol); by 0.03 eV on average and 0.10 at most with a thicker slab (9 holes, in PBEsol); by 0.01 eV on average and 0.08 at most with a finer k-mesh (15 holes, in PBEsol); by 0.03 eV on average and 0.13 at most with a cutoff of 600 eV and exact projectors (9 holes, in r²SCAN). Between our thin slabs of one compound, the distance of the substrate's own lines from each other varies by up to about 0.4 eV (0.7 in SrTiO₃). No shift of a surface species from a free molecule was checked against measurements, and such a one also has the error of the face's vacuum level. The lines are for this coverage, and include the field of the species in the other cells. In three PBEsol tests outside metals, a quarter of the coverage moved a line by 0.14 to 0.37 eV, or 14 to 27% of the species' change to the vacuum level. A line also depends on its structure: bonds 0.02 Å shorter moved one molecule's Hf 4f by 0.22 eV.", "doubts_on_the_structure": ["Each line's atom is described by its bonds in the structure that was used."], "substrate": {"about": "Its own lines are of a hole on one atom near the clean slab's middle, which is only 4 Å under its outermost atoms, moved by their initial-state shifts to the mean of that element's atoms there.", "binding_energy_eV": {"In 3d5/2": {"r²SCAN": 448.24, "HSE06": 448.26, "PBEsol": 448.19}, "O 1s": {"r²SCAN": 533.87, "HSE06": 533.83, "PBEsol": 534.06}}, "standard_deviation_of_those_atoms'_levels_in_r²SCAN_eV": {"In": 0.26, "O": 0.22}, "electronic_permittivity_in_the_slab's_middle_in_r²SCAN": 4.3, "change_of_the_vacuum_level_from_the_clean_face's_in_r²SCAN_eV": 1.24}, "lines": [{"line": "Hf 4f7/2", "atom": "Hf1", "which_is": "Hf in Cl3Hf, bonded to 3 Cl, and to 2 O of the surface", "atoms_like_it_with_itself": 1, "bond_lengths_ang": {"Cl": [2.35, 2.4, 2.43], "surface O": [1.93, 2.13]}, "height_over_the_clean_face's_outermost_heavy_atom_ang": 1.6, "binding_energy_eV": {"r²SCAN": 21.23, "HSE06": 21.23, "PBEsol": 20.84}, "shifts": [{"from": "free HfCl4's Hf bonded to 4 Cl", "eV": {"r²SCAN": -3.04, "HSE06": -3.04, "PBEsol": -3.05}, "initial-state_part_in_r²SCAN_eV": -2.01, "final-state_part_in_r²SCAN_eV": -1.03}], "in_r²SCAN": {"bader_charge_without_and_with_the_hole_e": [2.46, 2.51], "species'_gain_of_bader_electrons_with_the_hole": 0.4, "correction_for_the_hole's_images_already_included_eV": 2.08}}, {"line": "Cl 2p3/2", "atom": "Cl2", "which_is": "Cl in Cl3Hf, bonded to Hf", "atoms_like_it_with_itself": 3, "bond_lengths_ang": {"Hf": [2.35]}, "height_over_the_clean_face's_outermost_heavy_atom_ang": 2.5, "binding_energy_eV": {"r²SCAN": 203.11, "HSE06": 203.12, "PBEsol": 203.11}, "shifts": [{"from": "free HfCl4's Cl bonded to Hf", "eV": {"r²SCAN": -3.02, "HSE06": -3.03, "PBEsol": -3.03}, "initial-state_part_in_r²SCAN_eV": -2.07, "final-state_part_in_r²SCAN_eV": -0.95}], "in_r²SCAN": {"bader_charge_without_and_with_the_hole_e": [-0.63, 0.1], "species'_gain_of_bader_electrons_with_the_hole": 0.18, "range_of_the_like_atoms'_initial-state_shifts_from_this_one_eV": [-0.14, 0.14], "correction_for_the_hole's_images_already_included_eV": 2.16}}, {"line": "O 1s", "atom": "O3", "which_is": "surface O bonded to H and In, and to Hf of the species", "atoms_like_it_with_itself": 1, "bond_lengths_ang": {"H": [0.96], "In": [2.17], "species Hf": [2.13]}, "height_over_the_clean_face's_outermost_heavy_atom_ang": 0.8, "binding_energy_eV": {"r²SCAN": 536.04, "HSE06": 536.04, "PBEsol": 536.02}, "shifts": [{"from": "the substrate's own line", "eV": {"r²SCAN": 2.17, "HSE06": 2.21, "PBEsol": 1.97}, "initial-state_part_in_r²SCAN_eV": 0.83, "final-state_part_in_r²SCAN_eV": 1.34}], "in_r²SCAN": {"bader_charge_without_and_with_the_hole_e": [-1.29, -0.91], "correction_for_the_hole's_images_already_included_eV": 1.98}}, {"line": "In 3d5/2", "atom": "In4", "which_is": "surface In bonded to 5 O", "atoms_like_it_with_itself": 1, "bond_lengths_ang": {"O": [2.08, 2.12, 2.14, 2.17, 2.28]}, "height_over_the_clean_face's_outermost_heavy_atom_ang": -1.5, "binding_energy_eV": {"r²SCAN": 448.74, "HSE06": 448.8, "PBEsol": 448.67}, "shifts": [{"from": "the substrate's own line", "eV": {"r²SCAN": 0.5, "HSE06": 0.55, "PBEsol": 0.48}, "initial-state_part_in_r²SCAN_eV": 0.45, "final-state_part_in_r²SCAN_eV": 0.05}], "in_r²SCAN": {"bader_charge_without_and_with_the_hole_e": [1.88, 2.29], "correction_for_the_hole's_images_already_included_eV": 1.73}}, {"line": "O 1s", "atom": "O5", "which_is": "surface O bonded to 2 In, and to Hf of the species", "atoms_like_it_with_itself": 1, "bond_lengths_ang": {"In": [2.22, 2.32], "species Hf": [1.93]}, "height_over_the_clean_face's_outermost_heavy_atom_ang": -0.3, "binding_energy_eV": {"r²SCAN": 534.74, "HSE06": 534.71, "PBEsol": 534.84}, "shifts": [{"from": "the substrate's own line", "eV": {"r²SCAN": 0.87, "HSE06": 0.88, "PBEsol": 0.78}, "initial-state_part_in_r²SCAN_eV": 0.61, "final-state_part_in_r²SCAN_eV": 0.26}], "in_r²SCAN": {"bader_charge_without_and_with_the_hole_e": [-1.27, -0.79], "correction_for_the_hole's_images_already_included_eV": 1.92}}], "agreement_of_the_functionals": {"shifts_whose_sign_they_agree_on": 5, "shifts_whose_sign_they_disagree_on": 0, "their_mean_span": "0.08 eV, or 4% of the shifts' mean size"}, "clean_face's_top_atoms'_binding_energies_in_r²SCAN_eV": ["O bonded to H and 2 In, 0.0 Å deep: 535.39", "In bonded to 6 O, 1.2 Å deep: 448.66", "O bonded to H and 3 In, 0.3 Å deep: 536.43", "O bonded to 3 In, 0.8 Å deep: 533.67", "In bonded to 5 O, 1.3 Å deep: 448.44", "O bonded to 4 In, 2.2 Å deep: 533.57", "O bonded to 4 In, 1.9 Å deep: 534.00", "In bonded to 5 O, 1.7 Å deep: 448.78"], "structure": {"about": "In Å, with z along the outward normal. The atoms with lines are numbered, and the rest of the species and the slab's nearest atoms follow.", "cell_ang": [[14.324, 0.0, 0.0], [-7.162, 12.405, 0.0], [0.0, 0.0, 23.0]], "atoms": ["Hf1 0.00 0.00 0.00", "Cl2 -1.12 -1.86 0.89", "O3 -1.81 0.75 -0.83", "In4 -5.26 1.01 -3.08", "O5 0.45 -0.15 -1.88", "Cl 2.23 -0.59 0.77", "Cl 0.23 2.21 0.92", "H -2.14 1.56 -0.42", "O -7.06 0.13 -2.50", "O -3.33 1.66 -3.64", "O -5.51 0.99 -5.20", "In -1.42 1.16 -2.92", "O -5.36 3.07 -2.40", "In 1.99 0.89 -3.08", "H 3.55 -0.03 -0.97", "O -4.83 -1.21 -3.37", "In 0.19 -2.06 -3.17", "H 1.78 2.84 -0.96", "O 2.02 -1.02 -4.02", "O -1.59 -0.79 -3.77", "O 0.33 1.87 -3.99", "O -1.49 3.26 -2.39", "O 3.67 -0.07 -1.94", "In -6.99 -1.80 -3.31", "O 1.72 -3.19 -2.26", "In -3.60 2.12 -5.75", "O 1.97 2.87 -1.91", "In -4.93 -0.99 -5.84", "In -3.44 3.91 -2.81"]}, "run_times": ["the ground state of a slab in VASP, in PBEsol and then r²SCAN and then HSE06, with its answer to a field (141 atoms): 4,527 s on 16 vCPUs (Intel Xeon).", "a core hole of a slab in VASP, in PBEsol and then r²SCAN and then HSE06, 5 runs (141 atoms): 2,519 to 3,418 s each on 16 vCPUs (AMD EPYC, Intel Xeon)."]}